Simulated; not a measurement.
{"formula": "CsMnNpS3", "space_group": "P2_1/m", "property": "band gap", "method": {"name": "HSE06, without phonons or spin–orbit coupling", "program": "dft", "known_error": "We have no test on such magnets, and in our tests on four magnetic dioxides of actinides HSE06 missed the measured gap by 0.3 eV on average."}, "notes": ["Spin–orbit coupling, which is left out, splits a partly filled f shell, and may change this gap markedly.", "Coordinates of k are in the reciprocal axes of the conventional cell.", "The remaining notes are on the crystal's structure and ground state.", "A partly filled 5f shell has several states in r²SCAN, and a calculation can end in one that is up to 0.1 eV per atom above the lowest, with another gap and another ranking of the magnetic orders.", "The ground state's moments on neptunium are the spins alone, without the orbital moments that spin–orbit coupling brings. The real moments on neptunium, and their order, may be quite different, or they may vanish.", "r²SCAN puts the filled 5f levels of neptunium too high and the empty ones too low, so the real gap may be much wider than r²SCAN's.", "r²SCAN+rVV10 can choose the wrong magnetic order, or give one to a crystal that really has none."], "structure": {"cell": {"a": 9.371, "b": 4.113, "c": 9.735, "beta": 109.25}, "sites": [["Cs", "2e", 0.2073, 0.25, 0.2376], ["Mn", "2e", 0.0788, 0.25, 0.602], ["Np", "2e", 0.6692, 0.25, 0.1462], ["S", "2e", 0.126, 0.25, 0.8532], ["S", "2e", 0.53, 0.25, 0.8485], ["S", "2e", 0.8179, 0.25, 0.4605]], "relaxed_in": "r²SCAN+rVV10", "starting_structure": "a calculated one from the Alexandria database"}, "values": {"band_gap_eV": 1.63, "gap_type": "indirect", "valence_top_at": "Γ", "conduction_bottom_at": "zone-boundary point k = (0, 0.5, 0)", "least_direct_gap_eV": 1.81, "least_direct_gap_at": "Γ", "band_gap_with_spin_orbit_eV": null}, "ground_state": {"method": "r²SCAN+rVV10", "program": "dft", "energy_above_hull_meV_per_atom": 28, "band_gap_eV": 0.65, "band_gap_with_spin_orbit_eV": 0.53, "magnetic_order": "antiferromagnetic"}, "notes_on_the_results": {"notes": ["HSE06 with spin–orbit coupling isn't set up here for magnets. The change that the coupling makes in r²SCAN+rVV10 would leave a gap of 1.51 eV, but what it does to this partly filled shell there needn't hold in HSE06."]}, "run_times": {"this_property": ["HSE06 single point with band energies, 2 runs (12 atoms, 30 k-points, bands at 8 k-points, spin-polarised): 12 to 20 min each on 16 vCPUs (Intel Xeon).", "PBEsol+U single point, 2 runs (12 atoms, 12 k-points, spin-polarised): 15 to 68 s each on 4 vCPUs (Intel Xeon).", "PBEsol+U search for the lowest filling of the orbitals (12 atoms, 12 k-points, spin-polarised, light settings): 66 s on 4 vCPUs (Intel Xeon).", "Together these used 8.6 vCPU-hours."]}}